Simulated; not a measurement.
{"formula": "C16H14N4OS", "space_group": "P-1", "property": "spin–orbit splittings at the band edges", "method": {"name": "r²SCAN with spin–orbit coupling", "program": "dft", "known_error": "In our tests on 11 semiconductors with no atom heavier than tellurium, r²SCAN's split-off energies were typically 5% under the measured ones (in Carrier and Wei, arXiv:cond-mat/0403409), while its gaps are usually too narrow, and its spin splittings have had only one test against measurement (Sakano et al., arXiv:1205.3005)."}, "notes": ["The bands, and so the gap, were made self-consistent with spin–orbit coupling, with no atom moved.", "The crystal has an inversion, which with time reversal keeps every level twofold, so no band's spins are split.", "Coordinates of k are in the reciprocal axes of the conventional cell.", "The remaining notes are on the crystal's structure and ground state.", "In a crystal of molecules, the gap in r²SCAN+rVV10 was typically 35 to 45% narrower than by G₀W₀ in our tests."], "caution": "The crystal's structure or ground state is in some doubt; see the notes after the results.", "structure": {"cell": {"a": 7.691, "b": 10.31, "c": 9.912, "alpha": 90.1, "beta": 102.1, "gamma": 112.38}, "sites": [["C", "2i", 0.0074, 0.3181, 0.0278], ["C", "2i", 0.1064, 0.3782, 0.413], ["C", "2i", 0.1267, 0.2687, 0.4861], ["C", "2i", 0.1886, 0.628, 0.3818], ["C", "2i", 0.2071, 0.7233, 0.0074], ["C", "2i", 0.2213, 0.5181, 0.4653], ["C", "2i", 0.2538, 0.897, 0.3282], ["C", "2i", 0.2607, 0.2983, 0.6122], ["C", "2i", 0.2942, 0.6576, 0.9361], ["C", "2i", 0.3428, 0.9868, 0.769], ["C", "2i", 0.3298, 0.8327, 0.1085], ["C", "2i", 0.3568, 0.5473, 0.5914], ["C", "2i", 0.3884, 0.1831, 0.9413], ["C", "2i", 0.3758, 0.4369, 0.6645], ["C", "2i", 0.4686, 0.1145, 0.8671], ["C", "2i", 0.494, 0.7027, 0.9632], ["H", "2i", 0.0013, 0.3576, 0.3156], ["H", "2i", 0.0447, 0.2419, 0.092], ["H", "2i", 0.0638, 0.3211, 0.9352], ["H", "2i", 0.0792, 0.4217, 0.0856], ["H", "2i", 0.0387, 0.1605, 0.4465], ["H", "2i", 0.2035, 0.5707, 0.8587], ["H", "2i", 0.3269, 1.011, 0.6607], ["H", "2i", 0.1987, 0.9436, 0.7895], ["H", "2i", 0.2329, 0.1436, 0.9261], ["H", "2i", 0.2747, 0.2127, 0.6701], ["H", "2i", 0.4022, 0.9055, 0.7796], ["H", "2i", 0.4402, 0.3495, 0.0927], ["H", "2i", 0.4469, 0.6551, 0.633], ["H", "2i", 0.5198, 0.5423, 0.2374], ["O", "2i", 0.063, 0.6062, 0.2785], ["N", "2i", 0.1169, 0.0324, 0.2417], ["N", "2i", 0.1723, 0.9812, 0.3608], ["N", "2i", 0.1597, -0.0172, 0.1388], ["N", "2i", 0.2481, 0.8978, 0.1907], ["S", "2i", 0.3585, 0.8078, 0.4451]], "relaxed_in": "r²SCAN+rVV10", "starting_structure": "a measured one from the Crystallography Open Database"}, "values": {"r²SCAN_gap_without_the_coupling_eV": 3.07, "r²SCAN_gap_with_the_coupling_eV": 3.07, "valence_top_at": "near k = (0.42, 0.08, −0.58)", "conduction_bottom_at": "zone-boundary point k = (0, 0, 0.5)", "valence_spin_splitting_meV": 0, "valence_spin_splitting_coefficient_α_eV_Å": 0, "conduction_spin_splitting_meV": 0, "conduction_spin_splitting_coefficient_α_eV_Å": 0}, "ground_state": {"method": "r²SCAN+rVV10", "program": "dft", "energy_above_hull_meV_per_atom": 264, "magnetic_order": "none"}, "notes_on_the_results": {"notes": ["Without the coupling, neither edge is a threefold level that lies clear of the other bands, so no split-off energy is given.", "The remaining notes are on the crystal's structure and ground state.", "The crystal's relaxation moved far from the starting structure.", "Its volume ends 9% smaller and its cell's c ends 11% shorter than in the measured structure from which it began. The calculation leaves out thermal and zero-point expansion."]}, "run_times": {"this_property": ["r²SCAN single point, 2 runs (72 atoms): 6 s (12 k-points) and 23 s (60 k-points) on 16 vCPUs (AMD EPYC).", "r²SCAN single point with band energies, 3 runs (72 atoms, 12 k-points): from 21 s (bands at 68 k-points) to 26 s (bands at 15 k-points) on 16 vCPUs, summing to 71 s.", "r²SCAN+SOC single point with band energies (72 atoms, 12 k-points, with a search for the band edges over many further k-points): 30 s on 16 vCPUs (AMD EPYC).", "Together these used 35 vCPU-minutes."]}}